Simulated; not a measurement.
{"title": "A matched pair for the selective deposition of Mo: Mo(PhEt)₂, with no inhibitor, on Mo(110) and on Si₂N₂O", "precursor": "Mo(PhEt)₂ [bis(ethylbenzene)molybdenum]", "co-reactant": "H₂ [hydrogen]", "series": ["Selective deposition: each precursor, with no inhibitor, on two surfaces. The first is bare Mo(110), and the second is amorphous Si₂N₂O with 1.7 NH₂, 3.4 OH and 3.4 NH per nm²", "Selective deposition: Mo(PhEt)₂ [bis(ethylbenzene)molybdenum], with no inhibitor, on two surfaces. The first is bare Mo(110), and the second is each member in turn"], "method": "Plane-wave PAW DFT, on periodic slabs. Learned potentials quenched any glass and proposed the poses and paths, and r²SCAN+rVV10 refined the lowest, so it gives the structures, bond lengths and charges. The other functionals' energies are single points on those structures, with hybrids only where the slab has a gap. A lower pose or path may exist, and only a few sorts of first reaction were searched.", "known_errors": "Such calculations failed our test of whether they predict a measured selectivity. A kinetic rule, which we fixed beforehand, turned their energies into a call of growth on one surface, on the other, or with no selectivity. It was right for 22 of 50 published cases (44%), where always saying “no selectivity” is right for 25. Of the 25 selective cases it got 6 and had 3 backwards, and it called 9 of the other 25 selective. Where all the functionals agreed it was right for 19 of 38. On 24 further cases it got 11, as does that same guess. This tests the slabs, the energies and that rule together, and says nothing of any one energy's accuracy. The simpler comparisons of rates that are given here weren't tested themselves, and neither they nor the methods' agreement should be read as a forecast of whether or where a film grows. Each surface is one small, ideal patch, which is taken to stay as it is. A rate is that of the most reactive site that was found, however scarce, so a face with few such sites can seem as reactive as one with many. Steps, grain boundaries, dirt, later reactions, the precursor's decomposition in the gas and the growth of nuclei are left out, so a ratio of first steps' rates isn't a film's selectivity. This method's transition states missed our check against measurements: r²SCAN+rVV10 put 18 of 19, mostly of small molecules on silicon and metals, lower against the gas than experiments do, and was off by 0.38 eV on average (76% of their mean size, or 3.7 decades in a rate at 250 °C), and rev-vdW-DF2 by 0.30 eV (59%). A second check judged r²SCAN+rVV10's mean errors by pass marks that we fixed beforehand. Its measurements are mostly of small molecules, and its desorptions mostly of weakly bound ones, near 200 K. The 55 free-energy barriers to desorption from metals were 22% off, mostly too high, which passes, but is no better than guessing one value for all (rev-vdW-DF2 was 30% off, mostly too low, and misses). Without Au and Ag r²SCAN+rVV10's error is 32%, which would miss. The 31 on bare oxides and graphite were 18% off, which passes (rev-vdW-DF2 was 29% off, and misses). The 20 prefactors of desorption were 1.5 decades off, mostly too high, which only just passes, but is no better than guessing one value for all. The 16 free-energy barriers to a first reaction on metals were 26% off, mostly too low, which misses (rev-vdW-DF2 was 26% off, mostly too low, and misses). The 14 free-energy barriers to a layer's decomposition on metals were 51% off, mostly too high, which misses, and is no better than guessing one value for all (rev-vdW-DF2 was 50% off, and misses). The worst was four times too high, in a perfect layer that left its fragments no free site, and 3 more layers gave no value. The 10 chances that a precursor reacts at a collision were 4.2 decades off, too high in 8, which misses, and is no better than guessing one value for all (rev-vdW-DF2 was 4.0 decades off, too high in 8, and misses). About half of those references are our estimates from the dose that saturates a face, whereas the calculation is for its best site. The 12 chances that H₂ or CH₄ reacts at a collision with a metal were 1.6 decades off, too high in 12, which passes (rev-vdW-DF2 was 1.0 decades off, too high in 10, and passes). The 43 full layers' densities were 27% off, which misses. On metals the outcome was right for 42 of 43 molecules that react on heating, and 18 of 27 that leave whole, which misses. Another 5 of its slowest cases hadn't ended. No rate was checked for a precursor of Mo, Ru or Hf, on a native oxide, or for any precursor on a layer. The Si₂N₂O slab isn't in its lowest form. The values here count from the slab as it was prepared, unless they say otherwise.", "definitions": "Energies are electronic ones, in eV, with no zero-point term. A binding energy, a top and a reaction energy count from the surface and the molecule apart, and are negative where they lie lower. A reaction's top is its highest saddle, or what stands in for one, and its products may lie higher still. Its barrier is that top above the whole molecule's bound state, as it's given. No barrier was searched between that state and the gas or a path's start, so the desorption barrier is taken as the binding's size. A reaction's values are those of the site where its path was followed, and its product may lie lower at another. A table of the fastest reaction's rates takes each method's own fastest at each temperature. A star marks what is bound to the surface, and ·H a molecule or ligand that has taken up a hydrogen.", "rates": {"about": "Rates are by transition-state theory, from each named method's energies on r²SCAN+rVV10's structures, with a value for each temperature. The spread is the range of the methods' logarithms. rev-vdW-DF2 and optB88-vdW are close kin, so their agreement shows little. Gases are ideal, with their translation, rigid rotation, symmetry number and spin. Calculated vibrations are r²SCAN+rVV10's harmonic ones, of the whole molecule and of the surface's light atoms that it engages. A small imaginary one counts as real, and any under 50 cm⁻¹ is raised to that. Estimated vibrations come from a rule of ours, which turns a gas's rigid motions into soft vibrations and is fitted to calculated ones, so their prefactors are only typical ones. On 919 calculated states, most of them outside that fit, it misses the free energy's thermal part by 12% on average (about 13-fold in a rate at 280 °C), and by far more with bulky ligands, so it's shifted to match a like calculated state where there is one. Every site is taken to cover 0.2 nm², to match the calculated one, to ignore its neighbours and to trap each molecule that strikes it while it's empty. Desorption follows from that by detailed balance. “At once” marks a constant over kT/h, about 10¹³ s⁻¹, where this theory fails and no spread is given. A reaction's rate is how fast an unreacted site is converted for good, if that were its only reaction. A product can fall back until its by-product leaves, or until a further step uses it up, which is assumed to take a second. Only the time that a site spends unreacted is counted, so a rate can exceed that step's. An H atom that splits off an arriving molecule on a metal is assumed not to return. The rate includes the wait for a molecule, so it can't exceed the collisions, and methods that all reach that limit may still differ on the barrier. Tunnelling, other conformers and a weakly bound molecule's free gliding are left out, so the spread isn't the whole error. These are single steps on an ideal face, and not rates of growth.", "celsius": [150, 250, 350], "pressures_Pa": {"precursor": 10, "co-reactant": 100}}, "surfaces": {"Mo(110)": {"is": "bare Mo(110)", "work_function_eV": {"r²SCAN+rVV10": 4.74}}, "Si₂N₂O": {"is": "amorphous Si₂N₂O with 1.7 NH₂, 3.4 OH and 3.4 NH per nm²", "note": "This is one patch of 1.2 nm² of one glass, whose sites differ from each other and from other patches'. Its top has tetrahedra that share an edge, which may be unusually reactive.", "slab's_band_edges_from_the_vacuum_eV": {"r²SCAN+rVV10": {"highest_filled": -5.58, "lowest_empty": -1.13}, "HSE06-D3(BJ)": {"highest_filled": -6.24, "lowest_empty": -1.03}}}}, "precursor_on_the_clean_surfaces": {"Si₂N₂O": {"cell": "1.18 nm², 115 atoms before the gas, 1×1 k-points and 540 eV", "whole_molecule": {"held_by": "no bond or hydrogen bond, going by distances", "shortest_distances_Å": {"its Mo to the face's H": 3.0}, "bader_charge_of_the_bound_molecule_e": 0.04, "binding_energy_eV": {"r²SCAN+rVV10": -0.97, "rev-vdW-DF2": -0.8, "optB88-vdW": -1.13, "HSE06-D3(BJ)": -1.09, "ωB97M-V": -1.1, "spread": "0.33 eV (34%)"}, "vibrations": "calculated", "desorption": {"log10_prefactor_per_second_at_250_C": 18.0, "log10_rate_constant_per_second": {"r²SCAN+rVV10": [7.9, 9.9, 11.2], "rev-vdW-DF2": [9.9, 11.4, 12.5], "optB88-vdW": [5.9, 8.3, 9.8], "HSE06-D3(BJ)": [6.5, 8.7, 10.2], "ωB97M-V": [6.3, 8.6, 10.1], "spread": [4.0, 3.1, 2.7]}}}, "fastest_reaction_by_r²SCAN+rVV10_at_250_C": {"equation": "O–H* + Mo(PhEt)₂ → O–Mo(PhEt)(PhEt·H)*", "doubts": ["Some of these results are doubtful; see the notes after them."], "sort": "addition of the face's O–H to its PhEt ligand and its Mo", "lengths_at_its_top_Å": {"O–H, parting": 1.19, "H–C, forming": 1.43, "Mo–O, forming": 2.19}, "bader_charge_of_the_gas's_atoms_at_its_end_e": 0.7, "vibrations": "calculated", "log10_prefactor_per_second_at_250_C": 11.9, "notes_on_the_results": {"doubts": ["An approximate top stands in for its transition state, so its rate is rough. By r²SCAN+rVV10 at 250 °C its product mostly falls back, so its rate rests on the assumed further step, and would be higher if that is quicker.", "Its saddle is DFT's version of a proposed path's top, and wasn't joined to the reactants and the product, so a higher one may lie on the way."]}}, "other_reactions": [{"equation": "N–H* + Mo(PhEt)₂ → N–Mo(PhEt)(PhEt·H)*", "doubts": ["Some of these results are doubtful; see the notes after them."], "notes_on_the_results": {"doubts": ["At 250 °C its product mostly falls back.", "On its path the molecule comes near its periodic image, so the values include that contact.", "A path with a saddle 0.61 eV lower was passed over, for its poorer product or its other stages."]}}, {"equation": "Mo(PhEt)₂ → Mo(PhEt)* + PhEt", "doubts": ["Some of these results are doubtful; see the notes after them."], "r²SCAN+rVV10": {"reaction_energy_with_the_by_product_in_the_gas_eV": 1.48}, "notes_on_the_results": {"doubts": ["Another proposed path, which might be lower, came to nothing in DFT.", "The total spin changes on its way, and that crossing wasn't calculated.", "Its saddle is very loose, or another motion's.", "On its path the molecule comes near its periodic image, so the values include that contact."]}}]}}, "co_reactant_on_the_clean_surface": {"Mo(110)": {"cell": "1.12 nm², 64 atoms before the gas, 3×3 k-points and 510 eV", "whole_molecule": {"held_by": "2 bonds between its H and the face's Mo", "shortest_distances_Å": {"its H to the face's Mo": 1.88}, "its_most_stretched_bond": "H–H, by 17%", "bader_charge_of_the_bound_molecule_e": -0.17, "binding_energy_eV": {"r²SCAN+rVV10": -0.5, "rev-vdW-DF2": -0.4, "optB88-vdW": -0.35, "spread": "0.15 eV (30%)"}, "vibrations": "calculated", "desorption": {"log10_prefactor_per_second_at_250_C": 14.5, "log10_rate_constant_per_second": {"r²SCAN+rVV10": [9.2, 10.2, 10.9], "rev-vdW-DF2": [10.3, 11.1, 11.7], "optB88-vdW": [10.9, 11.6, 12.1], "spread": [1.7, 1.4, 1.2]}}}, "fastest_reaction_by_r²SCAN+rVV10_at_250_C": {"equation": "H₂ → H* + H*", "sort": "scission of its H–H bond", "lengths_at_its_top_Å": {"H–H, parting": 1.06}, "bader_charge_of_the_gas's_atoms_at_its_end_e": -0.98, "barrier_eV": {"r²SCAN+rVV10": 0.05, "rev-vdW-DF2": 0.07, "optB88-vdW": 0.08, "spread": "0.03 eV"}, "top_eV": {"r²SCAN+rVV10": -0.45, "rev-vdW-DF2": -0.34, "optB88-vdW": -0.27, "spread": "0.18 eV (40%)"}, "reaction_energy_eV": {"r²SCAN+rVV10": -1.62, "rev-vdW-DF2": -1.41, "optB88-vdW": -1.33, "spread": "0.29 eV (18%)"}, "vibrations": "calculated"}, "log10_rate_of_the_fastest_reaction_per_site_per_second": {"r²SCAN+rVV10": [6.3, 6.2, 6.2], "rev-vdW-DF2": [6.3, 6.2, 6.1], "optB88-vdW": [6.2, 6.2, 6.1], "spread": [0.1, 0.0, 0.1]}}}, "comparison": {"about": "These are calculated steps on ideal slabs, and no forecast of whether or where a film grows, even where the methods agree. A rule that we built on such steps called 22 of 50 published cases of selective deposition rightly (44%), where always saying “no selectivity” gets 25. What follows comes from the same states as the rates above. The precursor's uptake is how often an empty site gains it for at least a second. Where the bound molecule stays that long, every collision is assumed to count, less any that a calculated saddle before that state turns back. Otherwise it's the collisions times the chance of its likeliest reaction that leaves its central atom there. It has a range where a product can fall back or carry that atom off, or where the whole molecule, if it ignored its neighbours, would fill most sites but leaves within a second, as the further step that uses that state up takes a second or no time. Where r²SCAN+rVV10 has a by-product leave within that second, its calculated exit is the further step, and gives no range.", "log10_of_the_precursor's_uptake_on_Mo(110)_over_that_on_Si₂N₂O": {"r²SCAN+rVV10": ["11.8 to 18.0", "10.7 to 18.2", "9.9 to 18.3"], "rev-vdW-DF2": ["13.1 to 19.6", "11.8 to 19.5", "10.9 to 19.4"], "optB88-vdW": ["8.5 to 14.4", "8.1 to 15.2", "7.7 to 15.8"], "spread": [5.2, 4.3, 3.6]}, "at_250_C": "By r²SCAN+rVV10, on Mo(110) the precursor binds by 4.0 eV and stays, and is assumed to be taken up at every collision, which is an upper limit, as any barrier on its way in is left out. On Mo(110) its bound state already has a bond far longer than in the gas, and so is partly reacted. On Si₂N₂O the precursor is taken up by reacting (O–H* + Mo(PhEt)₂ → O–Mo(PhEt)(PhEt·H)*), at under 10^-10 s⁻¹, or at very roughly 10^-7 s⁻¹ if that product, which can fall back, is used up at once. On Si₂N₂O the top is approximate, so the rate is rough. On Si₂N₂O part of that reaction's way has no calculated top, so the rate may be too high. On Si₂N₂O that reaction may have an easier way than the one that is given, so the rate may be too low. Its calculated uptake is at least tenfold faster on Mo(110) by all 3 methods."}, "run_times": {"about": "Measured hours of all the calculations that this pair draws on, most of which other records share. A card is a GPU.", "programs": ["dft", "dft", "PET-MAD-S 1.6.0", "dft-python", "simple-dftd3 1.7"], "r²SCAN+rVV10": {"core_hours": 1218.89}, "rev-vdW-DF2": {"core_hours": 49.45}, "optB88-vdW": {"core_hours": 48.32}, "HSE06-D3(BJ)": {"core_hours": 64.38}, "ωB97M-V": {"core_hours": 195.43, "card_hours": 0.01}, "searches, and other runs": {"core_hours": 350.38, "card_hours": 0.2}}}